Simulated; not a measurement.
{"formula": "K2TiOSe2", "space_group": "C2/m", "property": "band gap under pressure", "method": {"name": "r²SCAN+rVV10, from cells of slightly less and more volume with the shape and atoms relaxed, at 0 K", "program": "dft", "known_error": "In our tests of r²SCAN on nine mostly stiff crystals without moments, the gap's dE/d ln V was on average 1.0 eV from the measured one and its dE/dP 7 meV per GPa, though a soft crystal's error per GPa can be many times that."}, "notes": ["The remaining notes are on the crystal's structure and ground state.", "The gap in r²SCAN+rVV10 is typically 20 to 30% too narrow, by our tests."], "caution": "Some of these results are doubtful; see the notes after them.", "values": {"gap_slope_with_pressure_meV_per_GPa": -199, "gap_slope_with_log_volume_eV": 2.6, "least_direct_gap_slope_with_log_volume_eV": 2.51, "hydrostatic_bulk_modulus_GPa": 13.1}, "structure": {"cell": {"a": 14.321, "b": 6.546, "c": 9.668, "beta": 130.38}, "sites": [["K", "4i", 0.0689, 0, 0.3249], ["K", "4i", 0.3317, 0, 0.2095], ["Ti", "4i", 0.3873, 0, 0.8341], ["O", "4g", 0, 0.307, 0], ["Se", "4i", 0.1992, 0, 0.7772], ["Se", "4i", 0.3721, 0, 0.5771]], "relaxed_in": "r²SCAN+rVV10", "starting_structure": "a calculated one, made by putting other elements into a structure from the Materials Project or the Crystallography Open Database and relaxing it with the learned potential PET-OMat"}, "ground_state": {"method": "r²SCAN+rVV10", "program": "dft", "energy_above_hull_meV_per_atom": 82, "band_gap_eV": 2.21, "magnetic_order": "none"}, "notes_on_the_results": {"notes": ["With 2% less and more volume (steps of 0.02 in ln V), and the shape and atoms relaxed, the pressure changes by +0.28 and −0.25 GPa, which is a bulk modulus of 13.1 GPa. Each 1% of volume changes a by −0.05%, b by 0.40% and c by 0.26%, and the angles too.", "The r²SCAN+rVV10 gap changes by −53 meV when squeezed and by +52 meV when stretched, so dE/d ln V is 2.60 eV and dE/dP is −199.1 meV per GPa.", "The least direct gap changes by −52 meV when squeezed and by +48 meV when stretched, so its dE/d ln V is 2.51 eV and its dE/dP is −192.3 meV per GPa.", "In this method a strain lowers the structure's energy, so it is mechanically unstable, and these results are for it with its symmetry kept."]}, "run_times": {"this_property": ["r²SCAN+rVV10 relaxation in a fixed cell, 7 runs (12 atoms, 135 k-points): from 15 s (2 steps) to 60 s (5 steps) on 16 vCPUs (Intel Xeon), summing to 3.5 min.", "r²SCAN+rVV10 single point with band energies, 3 runs (12 atoms, 36 k-points, bands at 43 k-points): 8 to 12 s each on 16 vCPUs (Intel Xeon), summing to 30 s.", "Together these used 65 vCPU-minutes."]}}